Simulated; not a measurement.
{"formula": "Ga3AlO6", "space_group": "P-1", "property": "vacancy", "of": {"defect": "Ga vacancy", "site": ["Ga", "2i", 0.1054, 0.1787, 0.7049], "charge": 0}, "method": {"name": "r²SCAN supercell, relaxed in a fixed cell", "program": "dft", "known_error": "In 25 pure metals the vacancy's energy was 0.3 eV from the measured one on average and up to 1.1 eV off, and five vacancies other than O's in compounds with a gap were 0.2 to 1.1 eV too low; no alloy or metallic compound was checked, and of magnetic compounds only two oxides, whose O vacancies were 0.3 and 0.9 eV too high."}, "notes": ["It is in a supercell of 100 atoms that repeats every 10.4 Å.", "In the compound the chemical potential of Ga is at most its element's, and wherever it is lower, the vacancy costs less by as much.", "Only the neutral defect was calculated, though in a crystal with a gap a charged one may cost less.", "An element's sites are numbered in the order in which the structure lists them.", "The remaining notes are on the crystal's structure and ground state.", "The gap in r²SCAN is typically 20 to 30% too narrow, by our tests."], "caution": "Some of these results are doubtful; see the notes after them.", "structure": {"cell": {"a": 6.001, "b": 6.244, "c": 6.498, "alpha": 71.31, "beta": 62.51, "gamma": 76.06}, "sites": [["Ga", "2i", 0.0764, 0.3186, 0.1892], ["Ga", "2i", 0.1054, 0.1787, 0.7049], ["Ga", "2i", 0.401, 0.8149, 0.2957], ["Al", "2i", 0.4206, 0.6808, 0.8207], ["O", "2i", 0.0618, 0.6551, 0.0613], ["O", "2i", 0.1294, 0.9929, 0.248], ["O", "2i", 0.2335, 0.3286, 0.3884], ["O", "2i", 0.2851, 0.6709, 0.6145], ["O", "2i", 0.3706, 0.998, 0.7633], ["O", "2i", 0.4497, 0.352, 0.9365]], "relaxed_in": "r²SCAN", "starting_structure": "an ordered model of a disordered alloy, made by putting other elements into a structure from the Materials Project or the Crystallography Open Database and relaxing it with the learned potential PET-OMat"}, "values": {"formation_energy_with_its_atom_put_in_its_element_eV": 9.6, "the_same_with_no_atom_moved_eV": 10.24, "element_as": "α-Ga (space group Cmce)", "change_of_net_moment_muB": 3.0}, "ground_state": {"method": "r²SCAN", "program": "dft", "energy_above_hull_meV_per_atom": 3, "magnetic_order": "none"}, "notes_on_the_results": {"notes": ["Of the sites that DFT relaxed, the cheapest is Ga2.", "Relaxing moves the nearest atoms: 4 O by between 0.04 Å inwards and 0.14 Å outwards.", "The crystal's gap in r²SCAN is 3.48 eV, and the vacancy leaves 3.0 empty states in it, about 1.2 eV above the valence band. Its filled levels lie up to about 0.3 eV above the valence band.", "Many real oxides, nitrides and halides trap a hole on one or two anions beside a cation's vacancy, and a functional without exact exchange tends to spread it. So such a vacancy's empty levels may lie much deeper in the gap, and nothing here shows that it is a shallow acceptor.", "A learned potential (PET-OMat) gave DFT its first guesses. It also pushed the atoms around this vacancy to look for other minima, and the lowest that it reached in that way led DFT to a higher form. 12 further starting structures for DFT had a new bond between two of the vacancy's anions. Those gave no clearly lower form. Also relaxed: Ga2 from a pushed guess, 0.10 eV higher (its largest move is O's 1.25 Å, its shortest new contact is O–O at 1.33 Å and its highest filled level lies about 0.9 eV above the valence band); Ga3 from its first guess, 0.19 eV higher (its largest move is O's 0.17 Å and its highest filled level lies about 0.4 eV above the valence band); Ga3 from a pushed guess, 0.24 eV higher (its largest move is O's 1.00 Å, its shortest new contact is O–O at 1.32 Å and its highest filled level lies about 1.0 eV above the valence band); Ga3 from a starting structure with bonded anions, 0.30 eV higher; Ga1 from its first guess, 0.55 eV higher; Ga2 from a starting structure with bonded anions, 0.65 eV higher; Ga3 from a starting structure with bonded anions, 0.68 eV higher; Ga1 from a pushed guess, 0.95 eV higher; Ga3 from a starting structure with bonded anions, 1.12 eV higher; Ga1 from a starting structure with bonded anions, 1.64 eV higher; Ga1 from a starting structure with bonded anions, 2.07 eV higher."]}, "run_times": {"this_property": ["The learned potential PET-OMat, relaxations of a supercell with a vacancy (99 atoms, 3 defect positions): 1.9 min on 16 vCPUs (AMD EPYC).", "r²SCAN relaxation in a fixed cell, 39 runs (8 k-points): from 43 s (100 atoms, 5 steps) to 3.0 min (99 atoms, spin-polarised, 8 steps) on 16 vCPUs (AMD EPYC), summing to 77 min.", "r²SCAN single point, 48 runs: from 6 s (20 atoms, 90 k-points) to 2.9 min (99 atoms, 18 k-points, spin-polarised) on 16 vCPUs (AMD EPYC), summing to 58 min.", "r²SCAN single point (20 atoms, 40 k-points): 14 s on 4 vCPUs (AMD EPYC).", "Together these used 36 vCPU-hours.", "Its runs, timed or not, include those on the perfect crystal, but not any shared ones behind its element's energy."]}}